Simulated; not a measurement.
{"formula": "CeMn2Si2", "space_group": "I4/mmm", "property": "magnetocrystalline anisotropy and orbital moments", "method": {"name": "r²SCAN with spin–orbit coupling, by second variation with a local stand-in for r²SCAN's exchange–correlation kernel in the spins' response", "program": "dft", "known_error": "Our tests hardly cover such a crystal, and so don't give its error."}, "notes": ["None of the figures below is given as a value, since its Ce has a 4f moment, which semilocal functionals spread into a band, so that in our tests on CeRh₃B₂ and CePd₂Al₃, of three such metals, PBE's easy direction was wrong.", "The finest k-mesh has 4,096 points, with 61 empty bands and a smearing of 0.1 eV.", "The remaining notes are on the crystal's structure and ground state.", "r²SCAN leaves the 4f electron of trivalent Ce at the Fermi level, which can make an insulator a metal. A partly filled 4f shell has several states in r²SCAN, and a calculation can end in one that is up to 0.1 eV per atom above the lowest.", "r²SCAN can give a metal moments that are too large, or that the real one lacks, and can choose the wrong order.", "r²SCAN's large moments on Mn made several metals' volumes over 5% too large in our tests."], "caution": "The crystal's structure or ground state is in some doubt; see the notes after the results.", "values": {"anisotropy_constant_MJ_per_m3": null}, "structure": {"cell": {"a": 4.134, "c": 10.425}, "sites": [["Ce", "2a", 0, 0, 0], ["Mn", "4d", 0, 0.5, 0.25], ["Si", "4e", 0, 0, 0.3827]], "relaxed_in": "r²SCAN", "starting_structure": "a calculated one from the Materials Project"}, "measured": ["The measured direction of the moments of its Mn atoms is along c, at 4 K, by neutron diffraction, on a powder (Md Din et al., Scientific Reports, 2015).", "A measured direction is that of the real order, which may not be the calculated one, and can change with temperature."], "ground_state": {"method": "r²SCAN", "program": "dft", "energy_above_hull_meV_per_atom": 0, "magnetic_order": "ferrimagnetic", "kind_of_order_is_decided_in_this_method": false}, "notes_on_the_results": {"notes": ["Spin–orbit coupling is added to the collinear state by second variation. In r²SCAN the spin moments within atomic spheres are Ce 0.90; Mn 3.44 and −3.40 μB. The net spin moment gives μ₀M = 0.14 T. The magnetic atoms are taken to be those of Ce and Mn.", "The easy axis comes out as c. Spins at right angles to it, along a, cost 0.094 meV per magnetic atom more, so K = 0.51 MJ/m³, to within about 0.01 from the k-points and their smearing.", "Orbital moments within atomic spheres, in second variation, with the spins along c and then along a, and positive where parallel to the atom's spin: Ce −0.211 and −0.199; Mn 0.001 and 0.004 μB.", "In the calculated order, Mn spins are opposed in all of the Mn–Mn pairs at 2.92 Å and in none at 4.13 Å. The real crystal's pattern can be another.", "The remaining notes are on the crystal's structure and ground state.", "The magnetic order is undecided, since the lowest states are too close to rank with confidence."]}, "run_times": {"this_property": ["r²SCAN single point with force-theorem magnetic anisotropy (5 atoms, 512 k-points, spin-polarised): 1.9 min on 4 vCPUs (AMD EPYC).", "r²SCAN single point with force-theorem magnetic anisotropy (5 atoms, 512 k-points, 4,096-point k-mesh for the non-self-consistent bands, spin-polarised): 1.7 min on 16 vCPUs (AMD EPYC).", "pymatgen, Ewald sums of magnetic dipoles: 1 s on 4 vCPUs (AMD EPYC).", "Together these used 35 vCPU-minutes."]}}